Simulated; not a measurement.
{"formula": "Mn7SiO12", "space_group": "I4_1/acd", "property": "relaxed structure and ground state", "method": {"name": "B3LYP", "program": "dft", "in_general": "The crystal is relaxed with density functional theory in a plane-wave PAW code, using B3LYP, a hybrid functional that was fitted to molecules, with a fifth of exact exchange, with spin. DFT starts from a learned potential's guess (PET-MAD or PET-OMat) where that lies near the starting structure, and from the starting structure too where the guess goes far. A few collinear magnetic orders are tried wherever a moment survives, and the relaxation keeps the starting symmetry unless such an order lowers it. All this is at 0 K, for perfectly ordered crystals, without zero-point energy, spin–orbit coupling, a Hubbard U or long-range dispersion forces. Here r²SCAN relaxes each crystal first and searches its magnetic orders. B3LYP then relaxes it again on a coarser k-mesh, and its energy is corrected to the usual mesh by the change that r²SCAN shows between the two. In HSE06, where we tested it, that leaves an error of about 2 meV per atom in an insulator, and up to 20 in a metal. Where both functionals give a crystal no moments and a gap of over 0.15 eV, and r²SCAN shows that the coarser mesh displaces its structure, that is corrected in the same way."}, "structure": {"origin_choice": 2, "cell": {"a": 9.519, "c": 18.797}, "sites": [["Mn", "8b", 0, 0.25, 0.125], ["Mn", "16c", 0, 0, 0], ["Mn", "16e", 0.0352, 0, 0.25], ["Mn", "16f", 0.2321, 0.4821, 0.125], ["Si", "8a", 0, 0.25, 0.375], ["O", "32g", 0.0749, 0.1334, 0.9252], ["O", "32g", 0.1028, 0.0982, 0.6946], ["O", "32g", 0.1457, 0.0718, 0.0561]], "relaxed_in": "B3LYP", "starting_structure": "a measured one from the Crystallography Open Database", "before_relaxation": {"space_group": "I4_1/acd", "origin_choice": 2, "cell": {"a": 9.427, "c": 18.695}, "sites": [["Mn", "8b", 0, 0.25, 0.125], ["Mn", "16c", 0, 0, 0], ["Mn", "16e", 0.0337, 0, 0.25], ["Mn", "16f", 0.2326, 0.4826, 0.125], ["Si", "8a", 0, 0.25, 0.375], ["O", "32g", 0.078, 0.134, 0.9254], ["O", "32g", 0.105, 0.1003, 0.6961], ["O", "32g", 0.1452, 0.0734, 0.0568]]}}, "values": {"volume_Å3_per_atom": 10.65, "density_g_per_cm3": 4.72, "formation_energy_eV_per_atom": -2.236, "band_gap_eV": 2.08, "least_direct_gap_eV": 2.1, "magnetic_order": "ferromagnetic", "net_spin_moment_μB_per_formula_unit": 29.0, "largest_atomic_spin_moment_μB": 4.25}, "measured": ["Measured at an unlisted temperature: a = 9.427 Å and c = 18.695 Å (Miletich et al., Physics and Chemistry of Minerals, 1998; COD 9006542). The relaxed volume is 2.5% larger. In the measured cell, the relaxed fractional coordinates put every atom within 0.04 Å of its measured place."], "notes_on_the_results": {"notes": ["Relaxed Mn₇SiO₁₂: space group I4_1/acd, 80 atoms in the primitive cell, 10.65 Å³ per atom, 4.72 g/cm³", "Neighbours: Mn1 has 8 O (4 at 2.18 and 4 at 2.55 Å). Mn2 has 6 O (2 at 1.87, 2 at 2.02 and 2 at 2.27 Å) [MnO₆ octahedron, uneven bonds, angles 81 to 99°]. Mn3 and Mn4 have 6 O (4 at 1.92 to 1.99 and 2 at 2.28 to 2.31 Å). Si has 4 O at 1.62 Å [SiO₄ tetrahedron]. O1 has 1 Si at 1.62 Å and 3 Mn (1 at 2.02, 1 at 2.28 and 1 at 2.31 Å). O2 has 4 Mn at 1.92 to 2.27 Å. O3 has 4 Mn (3 at 1.87 to 1.99 and 1 at 2.55 Å). The shortest Mn–Mn distance is 3.12 Å and Mn–Si 3.34 Å.", "Formation energy: −2.236 eV per atom, from antiferromagnetic δ-Mn (space group Im-3m, not its usual form), Si (space group Fd-3m) and O₂ molecules.", "Magnetism: undecided, since a doubled cell would be over our limit of 80 atoms, and so no order that alternates from cell to cell was tried. The results here are for the lowest order that was found without doubling the cell, which is ferromagnetic, with a net moment of 29.00 μB per formula unit (μ₀M = 1.587 T). That doubt is from r²SCAN's search. The moments within atomic spheres, whose radii are about 0.4 of each atom's shortest bond and so grow with it, are Mn1 4.25, Mn2 3.28, Mn3 3.37, Mn4 3.37, O1 0.10, O2 0.08 μB. r²SCAN searched the magnetic orders from 15 collinear starts, and its best with opposed spins was then relaxed in B3LYP too. In B3LYP that lies 0.9 meV per Mn above parallel spins, which is too little to rank them. The order that can't be ranked against this one has a net moment.", "r²SCAN had relaxed the crystal to 10.42 Å³ per atom.", "Band gap (B3LYP): 2.08 eV, indirect, from a point near k = (0.33, 0, 1) to a point near k = (0.45, 0.45, 0). Both edges belong to the majority spin. The least direct gap within one spin is 2.10 eV, at a point near k = (0.33, 0, 1). On this structure r²SCAN's gap is 0.51 eV, and direct, at a point near k = (0.43, 0.43, 0). Here k is in the reciprocal axes of the conventional cell."]}, "run_times": {"this_calculation": ["The learned potential PET-OMat, first guess at the structure, which DFT may not use (80 atoms): 14 s on 4 vCPUs (AMD EPYC).", "r²SCAN single point, 24 runs (80 atoms, spin-polarised): from 17 s (16 k-points, light settings) to 2.5 min (75 k-points) on 16 vCPUs, summing to 18 min.", "r²SCAN relaxation, 4 runs (80 atoms, spin-polarised): from 41 s (3×3×3 k-mesh, 5 steps) to 3.6 min (75 k-points, 9 steps) on 16 vCPUs, summing to 7.8 min.", "B3LYP single point, 3 runs (80 atoms, 9 k-points, spin-polarised): 3.3 to 3.6 min each on 32 vCPUs (Intel Xeon), summing to 10 min.", "PBEsol+U single point, 4 runs (80 atoms, 9 k-points, spin-polarised): 69 to 70 s each on 4 vCPUs (Intel Xeon), summing to 4.7 min.", "PBEsol+U search for the lowest filling of the orbitals, 2 runs (80 atoms, 9 k-points, spin-polarised, light settings): 2.2 to 3.4 min each on 4 vCPUs (Intel Xeon).", "B3LYP single point, 2 runs (80 atoms, 9 k-points, spin-polarised): 15 min each on 32 vCPUs (Intel Xeon).", "B3LYP relaxation, 2 runs (80 atoms, 9 k-points, spin-polarised, 6 steps): 9.2 to 11 min each on 32 vCPUs (Intel Xeon).", "r²SCAN single point with band energies, 3 runs (80 atoms, 75 k-points, spin-polarised): from 65 s (bands at 14 k-points) to 3.2 min (bands at 41 k-points) on 16 vCPUs, summing to 6.7 min.", "B3LYP single point with band energies (80 atoms, 9 k-points, bands at 3 k-points, spin-polarised): 6.5 min on 32 vCPUs (Intel Xeon).", "Together these used 45 vCPU-hours."]}}